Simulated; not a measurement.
{"material": "GaN with Sc on 50% of the cation sites, as a (0001) film at +2% biaxial strain", "series": ["GaN with n Sc on cation sites, in a cell of 48 formula units, as a film at +2% strain: the number n changes", "GaN with 24 Sc on cation sites, in a cell of 48 formula units, as a film: the strain changes"], "method": "Plane-wave PAW DFT in our DFT code, with static nuclei, in a neutral periodic cell of 48 formula units, Ga24Sc24N48. Structures were searched with the learned potential PET-MAD, which also proposed the steps, and relaxed on r²SCAN+rVV10's forces at the k-point (¼, ¼, ¼). Values in r²SCAN, PBEsol and LDA are each relaxed again in that functional, on its own lattice, and HSE06's are single points on the r²SCAN+rVV10 structures. Energies, gaps and charges are taken on four k-points that include Γ, after a search for lower electronic states, which also tries spin in the main method, and in the others if the gap is narrow. A gap is between the last filled and the first empty level there, a defect's included. The smooth cutoff is centred at 570 eV, or 510 eV in HSE06. The film is a bulk cell with no surfaces, whose plane is held at this strain from the same composition's stress-free wurtzite phase (positive is tensile). Its height is free. The cations are in one fixed quasi-random arrangement. Coordinations are Hoppe's effective ones, with their weighted bond lengths. The dopants' and vacancies' sites aren't searched again in the reversed state, so it can differ in energy. Uniform reversal is a climbing elastic band on which the columns of atoms along c are held in step. The atoms are otherwise free. A barrier is its top over the starting state. That top wasn't tested for a second unstable direction, so a lower way may lie beside it. The polarisation is half the charge that a reversal moves along c, by Berry phases. Those phases, and the images' and the reversed state's energies, are at (¼, ¼, ¼). The steepest slope is the field along c at which the band's own path would run downhill throughout. Nothing is relaxed in a field, so it only estimates the intrinsic coercive field. Real films switch by nuclei and moving walls, at lower fields. The free path holds no atoms, and its barrier depends on the cell's size. It was searched with PET-MAD, on which its way between the saddles rests. The other methods have only the saddle that is highest in the main one.", "known_errors": ["The checks against measurements give mean differences, for r²SCAN+rVV10 unless another method is named. Our marks were set beforehand. A value's is in brackets, and changes between compositions or stresses have to be within 50% of their size, with 80% going the right way.", "The polarisation, against the remanent one of AlScN, AlBN, AlYN, AlGdN, GaScN and ZnMgO films: 7% off on 15 values (mark 10%); the changes are 37% off; 6 of 6 go the right way. This met our marks.", "The steepest slope of a uniform reversal's energy against its polarisation, in stress-free cells, against alloy films' coercive fields: 4.0 times as large on 9 values (mark 50%). This missed our marks. In clamped AlScN it's 6 times. Films switch by nuclei and moving walls.", "That slope's relative changes, against those of coercive fields: the changes are 39% off; 12 of 14 go the right way. This met our marks.", "Barriers have no measured values. Other dopants weren't checked, nor the effects of vacancies.", "VASP's r²SCAN+rVV10 differs by 1% on 6 barriers (of 228 meV per formula unit on average).", "In undoped crystals, on 24 barriers (of 409 meV per formula unit on average), the differences from the RPA are 3% for r²SCAN+rVV10, 4% for r²SCAN, 8% for PBEsol, 4% for LDA and 2% for HSE06.", "The free path is searched twice, the second time harder, and the lower sound one is kept. ", "Our DFT code warns that the Berry phases' mesh is coarse, but 2×2×4 k-points changed 7 polarisations by 0.2% at most.", "Another quasi-random arrangement of the dopants changed 12 uniform barriers by 4% on average, and 19 meV per formula unit at most."], "starting_state": {"r²SCAN+rVV10": {"a_A": 3.451, "c_A": 4.908, "c_over_a": 1.422, "mean_u": 0.4186, "least_and_most_buckling_of_a_column_A": [0.26, 0.51], "volume_per_cation_site_A3": 25.3, "by_element": {"Ga": {"coordination": 4.0, "bond_A": 1.976, "bader_charge_e": 1.63}, "Sc": {"coordination": 4.1, "bond_A": 2.11, "bader_charge_e": 1.9}, "N": {"coordination": 3.9, "bond_A": 2.033, "bader_charge_e": -1.76}}, "mean_stress_in_the_plane_GPa": 3.3}, "gap_eV": {"r²SCAN+rVV10": 2.67, "HSE06": 3.44}}, "uniform_reversal": {"by the layered hexagonal structure": {"motion": "Each buckled layer flattens, and buckles the other way.", "barrier_meV_per_formula_unit": {"r²SCAN+rVV10": 90.0, "r²SCAN": 103.4, "PBEsol": 77.1, "LDA": 68.1, "HSE06": 98.0}, "polarisation_uC_per_cm2": {"r²SCAN+rVV10": 81.9, "r²SCAN": 85.7, "PBEsol": 81.5, "LDA": 77.7}, "steepest_slope_as_a_field_there_and_back_MV_per_cm": {"r²SCAN+rVV10": [10.4, 10.2], "r²SCAN": [11.2, 11.0], "PBEsol": [9.1, 8.9], "LDA": [8.7, 8.6]}, "reversed_state's_energy_meV_per_formula_unit": {"r²SCAN+rVV10": 2.2, "r²SCAN": 2.2, "PBEsol": 1.9, "LDA": 1.9}, "r²SCAN+rVV10": {"anions'_mean_travel_against_the_cations_A": 0.798, "effective_charge_of_an_anion_over_that_travel_e": -3.24, "images": {"charge_switched_uC_per_cm2": [0.0, 7.0, 15.8, 27.5, 42.3, 60.6, 82.1, 102.4, 120.4, 135.5, 147.5, 156.6, 163.8], "energy_meV_per_formula_unit": [0.0, 4.1, 16.1, 35.1, 58.0, 79.6, 89.5, 80.7, 60.1, 37.4, 18.3, 6.3, 2.2], "largest_force_left_eV_per_A": 0.03}}, "top": {"r²SCAN+rVV10": {"a_A": 3.451, "c_A": 4.597, "c_over_a": 1.332, "mean_u": 0.5001, "least_and_most_buckling_of_a_column_A": [-0.01, 0.01], "volume_per_cation_site_A3": 23.7, "by_element": {"Ga": {"coordination": 3.7, "bond_A": 1.965, "bader_charge_e": 1.67}, "Sc": {"coordination": 4.6, "bond_A": 2.11, "bader_charge_e": 1.88}, "N": {"coordination": 4.0, "bond_A": 2.034, "bader_charge_e": -1.77}}, "mean_stress_in_the_plane_GPa": -7.8}, "gap_eV": {"r²SCAN+rVV10": 1.72, "HSE06": 2.5}}}}, "lowest_free_path_found": {"search": "PET-MAD relaxed 10 paths, towards 1 reversed state. The one that was kept, by its r²SCAN+rVV10 top, began as the route by the layered hexagonal structure, taken by single columns. It has 12 high summits in PET-MAD, of which r²SCAN+rVV10 refined 1.", "barrier_meV_per_formula_unit": {"r²SCAN+rVV10": 43.5, "r²SCAN": 46.0, "PBEsol": 38.9, "LDA": 35.7, "HSE06": 44.3}, "r²SCAN+rVV10": {"barrier_eV_per_cell": 2.09, "barrier_over_the_lowest_uniform_one": 0.48, "columns_at_the_top": {"under a fifth of the way": 10, "on their way": 3, "over four fifths of the way": 11}}, "top": {"r²SCAN+rVV10": {"a_A": 3.451, "c_A": 4.83, "c_over_a": 1.4, "mean_u": 0.4983, "least_and_most_buckling_of_a_column_A": [-0.46, 0.47], "volume_per_cation_site_A3": 24.9, "by_element": {"Ga": {"coordination": 3.9, "bond_A": 1.965, "bader_charge_e": 1.64}, "Sc": {"coordination": 4.2, "bond_A": 2.113, "bader_charge_e": 1.89}, "N": {"coordination": 3.9, "bond_A": 2.028, "bader_charge_e": -1.77}}, "mean_stress_in_the_plane_GPa": -0.4}, "gap_eV": {"r²SCAN+rVV10": 2.26, "HSE06": 3.07}}}, "changes": {"from": "GaN with Sc on 50% of the cation sites, as a (0001) film at 0% biaxial strain", "the barrier to uniform reversal by the layered hexagonal structure, in meV per formula unit": {"r²SCAN+rVV10": -82.9, "r²SCAN": -85.3, "PBEsol": -80.7, "LDA": -78.2, "HSE06": -85.2, "methods_agree_on_the_sign": "yes"}, "the barrier on the lowest free path found, in meV per formula unit": {"r²SCAN+rVV10": -21.2, "r²SCAN": -18.6, "PBEsol": -21.4, "LDA": -23.5, "HSE06": -18.9, "methods_agree_on_the_sign": "yes"}, "the polarisation that reverses by the layered hexagonal structure, in μC/cm²": {"r²SCAN+rVV10": -18.8, "r²SCAN": -17.2, "PBEsol": -19.5, "LDA": -21.7, "methods_agree_on_the_sign": "yes"}}, "r²SCAN+rVV10_structure_at_the_top_by_the_layered_hexagonal_structure": {"cell_A": [[10.352, 0.0, 0.0], [0.0, 11.953, 0.0], [0.0, 0.0, 9.195]], "fractional_positions": {"Ga": "0.9987 0.0076 0.9744; 0.1607 0.2456 0.9791; 0.9963 0.0035 0.4813; 0.1617 0.2497 0.4799; 0.9925 0.1765 0.7252; 0.1569 0.4151 0.7277; 0.9983 0.6660 0.2260; 0.9912 0.4962 0.4755; 0.9951 0.6592 0.7293; 0.3382 0.1701 0.2305; 0.4951 0.4134 0.2318; 0.5065 0.2508 0.4849; 0.5070 0.9188 0.2275; 0.5074 0.9214 0.7318; 0.8341 0.2503 0.9860; 0.6758 0.0012 0.4810; 0.8327 0.2503 0.4768; 0.6722 0.1677 0.7329; 0.8335 0.4156 0.7282; 0.6674 0.4963 0.9814; 0.8341 0.9100 0.2289; 0.6704 0.4973 0.4799; 0.8336 0.7454 0.4796; 0.6744 0.6644 0.7301", "Sc": "0.9991 0.1623 0.2334; 0.1612 0.4094 0.2314; 0.9943 0.4938 0.9777; 0.1590 0.7539 0.9777; 0.1626 0.9231 0.2314; 0.1537 0.7488 0.4797; 0.1633 0.9252 0.7261; 0.3373 0.0051 0.9804; 0.5044 0.2526 0.9806; 0.3436 0.0074 0.4782; 0.3311 0.1754 0.7284; 0.5100 0.4181 0.7277; 0.3298 0.4937 0.9779; 0.5043 0.7492 0.9755; 0.3322 0.6668 0.2312; 0.3299 0.4920 0.4810; 0.5082 0.7544 0.4841; 0.3296 0.6667 0.7279; 0.6766 0.0012 0.9795; 0.6671 0.1639 0.2364; 0.8249 0.4169 0.2331; 0.8370 0.7479 0.9774; 0.6681 0.6629 0.2312; 0.8377 0.9177 0.7237", "N": "0.9865 0.9943 0.2326; 0.1756 0.2377 0.2366; 0.9960 0.1674 0.4788; 0.1510 0.4126 0.4729; 0.9985 0.0181 0.7237; 0.1514 0.2567 0.7227; 0.9965 0.1695 0.9805; 0.1614 0.4035 0.9874; 0.9943 0.5071 0.2237; 0.1569 0.7506 0.2308; 0.9874 0.6564 0.4810; 0.1621 0.9252 0.4785; 0.9966 0.4963 0.7294; 0.1529 0.7496 0.7266; 0.0008 0.6614 0.9748; 0.1599 0.9281 0.9793; 0.3474 0.0071 0.2307; 0.4947 0.2535 0.2287; 0.3365 0.1808 0.4872; 0.5097 0.4121 0.4878; 0.3431 0.0003 0.7277; 0.5134 0.2470 0.7372; 0.3250 0.1753 0.9704; 0.5070 0.4219 0.9709; 0.3357 0.4935 0.2318; 0.5003 0.7585 0.2311; 0.3315 0.6667 0.4814; 0.5166 0.9248 0.4840; 0.3219 0.4924 0.7275; 0.5120 0.7519 0.7289; 0.3299 0.6665 0.9768; 0.5057 0.9182 0.9755; 0.6731 0.9897 0.2286; 0.8339 0.2499 0.2369; 0.6693 0.1656 0.4797; 0.8313 0.4133 0.4798; 0.6677 0.0066 0.7320; 0.8300 0.2537 0.7260; 0.6776 0.1702 0.9900; 0.8223 0.4093 0.9822; 0.6505 0.4928 0.2356; 0.8410 0.7509 0.2269; 0.6751 0.6607 0.4748; 0.8361 0.9126 0.4822; 0.6805 0.5054 0.7259; 0.8350 0.7421 0.7300; 0.6697 0.6552 0.9874; 0.8478 0.9188 0.9695"}}, "run_times": ["one route's r²SCAN+rVV10 relaxations and elastic bands in our DFT code, with starts and steps from PET-MAD (96 atoms): 899 s on 8 vCPUs (Intel Xeon).", "a search for paths with PET-MAD, and its r²SCAN+rVV10 saddles in our DFT code, 2 runs (96 atoms): 2,150 to 5,930 s each on 16 vCPUs (AMD EPYC, Intel Xeon Platinum 8259CL).", "r²SCAN+rVV10 single points in our DFT code, with a search for lower electronic states and Bader charges (96 atoms): 548 s on 16 vCPUs (Intel Xeon).", "the phases, bands and saddle relaxed again in r²SCAN, in our DFT code, with steps from PET-MAD (96 atoms): 600 s on 8 vCPUs (AMD EPYC).", "r²SCAN single points in our DFT code, with a search for lower electronic states (96 atoms): 177 s on 16 vCPUs (Intel Xeon).", "the phases, bands and saddle relaxed again in PBEsol, in our DFT code, with steps from PET-MAD (96 atoms): 764 s on 8 vCPUs (Intel Xeon).", "PBEsol single points in our DFT code, with a search for lower electronic states (96 atoms): 50 s on 16 vCPUs (AMD EPYC).", "the phases, bands and saddle relaxed again in LDA, in our DFT code, with steps from PET-MAD (96 atoms): 970 s on 8 vCPUs (Intel Xeon).", "LDA single points in our DFT code, with a search for lower electronic states (96 atoms): 97 s on 16 vCPUs (Intel Xeon).", "HSE06 single points in our DFT code, with a search for lower electronic states (96 atoms): 818 s on 16 vCPUs (AMD EPYC).", "r²SCAN+rVV10 single points in our DFT code, with a search for lower electronic states and Berry phases (96 atoms): 3,063 s on 16 vCPUs (Intel Xeon).", "r²SCAN single points in our DFT code, with a search for lower electronic states and Berry phases (96 atoms): 375 s on 16 vCPUs (AMD EPYC).", "PBEsol single points in our DFT code, with a search for lower electronic states and Berry phases (96 atoms): 267 s on 16 vCPUs (Intel Xeon).", "LDA single points in our DFT code, with a search for lower electronic states and Berry phases (96 atoms): 137 s on 16 vCPUs (Intel Xeon)."]}